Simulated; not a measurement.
{"formula": "Ca6GeSi2", "space_group": "Immm", "property": "plasma frequency and Fermi velocity", "method": {"name": "r²SCAN", "program": "The DFT code and BoltzTraP2 26.3.1", "known_error": "In our tests on 28 metals, its plasma frequencies missed the measured ones by 13% in the median and were mostly too high, most of all in the magnets Fe and FeSn, at 1.7 and 2.6 times the measured."}, "notes": ["BoltzTraP2 interpolated the bands from 216 irreducible k-points. The sums over the Fermi surface are at 300 K, without spin–orbit coupling. The plasma frequency is Drude's, unscreened. All electrons are taken to have one mean free path λ, which isn't calculated. Correlations that make electrons heavier are left out.", "These are the figures of the magnetic order that is given, and can change much with that order."], "caution": "The crystal's structure or ground state is in some doubt; see the notes after the results.", "structure": {"cell": {"a": 9.668, "b": 9.931, "c": 10.626}, "sites": [["Ca", "8l", 0, 0.196, 0.2461], ["Ca", "8m", 0.3097, 0, 0.3332], ["Ca", "8n", 0.2721, 0.1772, 0], ["Ge", "2a", 0, 0, 0], ["Ge", "2c", 0.5, 0.5, 0], ["Si", "4g", 0, 0.3399, 0], ["Si", "4j", 0.5, 0, 0.1138]], "relaxed_in": "r²SCAN", "starting_structure": "a calculated one from the Alexandria database"}, "values": {"plasma_frequency_eV": 2.27, "rms_fermi_velocity_1e5_m_per_s": 6.22, "resistivity_times_mean_free_path_1e-16_ohm_m2": 68.0, "lowest_plasma_frequency_eV": 1.08, "highest_plasma_frequency_eV": 3.62, "resistivity_times_mean_free_path_along_best_axis_1e-16_ohm_m2": 32.1, "resistivity_times_mean_free_path_along_worst_axis_1e-16_ohm_m2": 158, "spin_polarisation_of_current_percent": 2}, "ground_state": {"method": "r²SCAN", "program": "dft", "energy_above_hull_meV_per_atom": 117, "magnetic_order": "ferromagnetic", "kind_of_order_is_decided_in_this_method": false}, "notes_on_the_results": {"notes": ["The plasma frequency is 3.62 eV along b, 1.09 along a and 1.08 along c, with a root mean square of 2.27.", "The resistivity times λ is 32.1 × 10⁻¹⁶ Ω m² along b, 151 along a and 158 along c, with a harmonic mean of 68.0.", "The mean plasma frequency is 1.62 eV for the majority spin and 1.59 eV for the minority spin, which add in squares. In these sums the two spins have 0.03 and 0.12 states per eV and atom, with root-mean-square velocities of 10.6 and 4.79 × 10⁵ m/s. With one relaxation time, the current's spin polarisation is 2%, in favour of the majority spin.", "The remaining notes are on the crystal's structure and ground state.", "The magnetic order is undecided, since a rougher run with opposed spins, which are slight within the atomic spheres, ended near or below parallel spins and wasn't followed up. DFT often gives a metal weak moments that the real one lacks, so this one's may not be real."]}, "run_times": {"this_property": ["r²SCAN single point with band energies, 5 runs (18 atoms, 192 k-points, spin-polarised): from 19 s (bands at 38 k-points) to 3.9 min (bands at 320 k-points) on 16 vCPUs, summing to 8.7 min.", "BoltzTraP2, band interpolation and Boltzmann transport, 3 runs (18 atoms): from 3 s (10 bands, 38 irreducible k-points) to 5 s (10 bands, 216 irreducible k-points) on 4 vCPUs (AMD EPYC), summing to 11 s.", "Together these used 2.3 vCPU-hours."]}}